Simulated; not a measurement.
{"formula": "Ag2CuAsO4", "space_group": "P1", "property": "Seebeck coefficient against doping and temperature", "of": {"carriers": "electrons"}, "method": {"name": "Boltzmann equation at a constant relaxation time, on r²SCAN's bands with spin–orbit coupling", "program": "The DFT code and BoltzTraP2 26.3.1", "known_error": "In our tests on 18 doped crystals with gaps under 1 eV in r²SCAN, it missed 76 measured coefficients by 24 μV/K in the median, and nine in ten by under 100."}, "notes": ["BoltzTraP2 interpolated the bands from 651 k-points that symmetry leaves distinct, and misses further points near the edges by about 1 meV.", "The undoped values hang on the gap, and the coefficient above all on the assumption that electrons and holes have the same relaxation time.", "Each mass is that of one parabolic band with as many electrons and the same conductivity or Seebeck coefficient. Those are of the electrons alone, and count the undoped crystal's own among them.", "The values without an axis are for grains of all orientations side by side. In so low a symmetry the axes are the conductivity's principal ones, which are found anew at each doping and temperature.", "While one sign of carrier conducts, the coefficient depends on how the relaxation time changes with energy, and not on its length. The second set of values has scattering in proportion to the density of states, which in doped crystals missed measurements by more, nearly always falling short, and sometimes had the wrong sign.", "The highest power factor is sought among the dopings of 10¹⁷ to 10²¹ per cm³ that give the coefficient the carriers' own sign, and leave the Fermi level within 0.5 eV of the gap.", "Doping only moves the Fermi level in the static crystal's bands, which is crude at 10²¹ per cm³. Phonon drag and polarons are left out, and whether the crystal can be so doped or so heated isn't calculated.", "The remaining notes are on the crystal's structure and ground state.", "r²SCAN binds monovalent Cu in oxides too weakly against divalent Cu and the metal, by about 0.1 eV for each Cu atom in our test against measurement. So it makes Cu₂O unstable against CuO and Cu, though the real one is stable.", "r²SCAN puts Cu's and Ag's filled d levels too high, so such a compound's gap is typically 0.8 to 1.5 eV too narrow, and can close."], "caution": "Some of these results are doubtful; see the notes after them.", "values": {"net_doping_per_cm3": [1e+18, 1e+19, 1e+20, 1e+21], "seebeck_coefficient_microvolt_per_K": {"300 K": [-497, -331, -142, -26], "600 K": [-220, -258, -204, -50], "900 K": [-183, -189, -202, -73]}, "seebeck_coefficient_with_scattering_by_density_of_states_microvolt_per_K": {"300 K": [-496, -310, -127, -20], "600 K": [-334, -316, -190, -39], "900 K": [-255, -251, -207, -57]}, "seebeck_coefficient_by_axis_microvolt_per_K": {"best conducting": {"300 K": [-499, -325, -136, -23], "600 K": [-243, -272, -197, -46], "900 K": [-195, -199, -200, -68]}, "second": {"300 K": [-477, -332, -143, -27], "600 K": [-145, -204, -204, -53], "900 K": [-132, -141, -186, -77]}, "third": {"300 K": [-525, -359, -164, -29], "600 K": [-282, -305, -227, -57], "900 K": [-234, -237, -230, -81]}}, "conductivity_over_relaxation_time_1e18_per_ohm_m_s": {"300 K": [0.033, 0.3, 3.2, 38], "600 K": [0.57, 0.71, 3.4, 37], "900 K": [2.6, 2.7, 4.6, 37]}, "conductivity_over_relaxation_time_by_axis_1e18_per_ohm_m_s": {"best conducting": {"300 K": [0.061, 0.57, 5.8, 58], "600 K": [0.97, 1.2, 5.9, 58], "900 K": [4.2, 4.5, 7.7, 57]}, "second": {"300 K": [0.025, 0.23, 2.4, 30], "600 K": [0.49, 0.59, 2.6, 30], "900 K": [2.2, 2.3, 3.7, 30]}, "third": {"300 K": [0.012, 0.11, 1.3, 24], "600 K": [0.25, 0.32, 1.6, 24], "900 K": [1.3, 1.4, 2.4, 24]}}, "undoped_seebeck_coefficient_microvolt_per_K": {"300 K": -328, "600 K": -214, "900 K": -183}, "undoped_seebeck_coefficient_with_scattering_by_density_of_states_microvolt_per_K": {"300 K": -558, "600 K": -335, "900 K": -256}, "undoped_seebeck_coefficient_by_axis_microvolt_per_K": {"best conducting": {"300 K": -391, "600 K": -238, "900 K": -194}, "second": {"300 K": -188, "600 K": -137, "900 K": -131}, "third": {"300 K": -359, "600 K": -278, "900 K": -234}}, "undoped_conductivity_over_relaxation_time_1e18_per_ohm_m_s": {"300 K": 0.01, "600 K": 0.56, "900 K": 2.6}, "undoped_conductivity_over_relaxation_time_by_axis_1e18_per_ohm_m_s": {"best conducting": {"300 K": 0.018, "600 K": 0.95, "900 K": 4.2}, "second": {"300 K": 0.0091, "600 K": 0.48, "900 K": 2.2}, "third": {"300 K": 0.0038, "600 K": 0.24, "900 K": 1.3}}, "undoped_carriers_of_each_sign_per_cm3": {"300 K": 2.7e+17, "600 K": 1.4e+19, "900 K": 6.4e+19}, "fermi_level_above_the_conduction_band_bottom_eV": {"300 K": [-0.1, -0.04, 0.05, 0.36], "600 K": [-0.1, -0.08, 0.02, 0.36], "900 K": [-0.06, -0.06, 0.0, 0.36]}, "conductivity_mass_in_electron_masses": {"300 K": [0.94, 0.94, 0.89, 0.75], "600 K": [0.87, 0.86, 0.84, 0.75], "900 K": [0.82, 0.82, 0.81, 0.76]}, "seebeck_mass_in_electron_masses": {"300 K": [1.3, 1.3, 1.2, 0.85], "600 K": [1.1, 1.1, 1.1, 0.85], "900 K": [1.0, 1.0, 1.0, 0.84]}, "highest_power_factor_over_relaxation_time_1e10_W_per_m_K2_s": {"300 K": 6.4, "600 K": 16, "900 K": 26}, "doping_at_that_power_factor_per_cm3": {"300 K": 9e+19, "600 K": 2e+20, "900 K": 4e+20}, "seebeck_coefficient_at_that_power_factor_microvolt_per_K": {"300 K": -147, "600 K": -146, "900 K": -138}, "gap_of_these_bands_eV": 0.3}, "structure": {"cell": {"a": 4.998, "b": 5.058, "c": 5.294, "alpha": 63.7, "beta": 64.95, "gamma": 85.22}, "sites": [["Ag", "1a", 0, 0, 0], ["Ag", "1a", 0.1661, 0.7502, 0.5344], ["Cu", "1a", 0.3814, 0.6061, 0.9755], ["As", "1a", 0.7407, 0.3126, 0.4837], ["O", "1a", 0.0924, 0.2628, 0.2618], ["O", "1a", 0.5272, 0.9908, 0.6308], ["O", "1a", 0.6147, 0.5976, 0.2576], ["O", "1a", 0.753, 0.3794, 0.7667]], "relaxed_in": "r²SCAN", "starting_structure": "a calculated one from the Alexandria database"}, "ground_state": {"method": "r²SCAN", "program": "dft", "energy_above_hull_meV_per_atom": 71, "magnetic_order": "none"}, "notes_on_the_results": {"notes": ["The undoped crystal's own electrons and holes change the coefficient by 10 μV/K or more up to 10¹⁸ per cm³ at 300 K, up to 10¹⁹ at 600 K and up to 10²⁰ at 900 K, and the second set's often at heavier doping and lower temperature too. Those values hang on the gap, and on giving electrons and holes the same relaxation time. r²SCAN usually makes a gap too narrow. HSE06 gives these bands a gap of 1.07 eV.", "The bands have a gap of 0.30 eV, against a gap of 0.32 eV without spin–orbit coupling.", "Within 0.3 eV of their bottom, the conduction bands have minima at Γ (one valley)."]}, "run_times": {"this_property": ["r²SCAN+SOC single point with band energies, 3 runs (8 atoms, 180 k-points): from 32 s (bands at 190 k-points) to 42 s (bands at 304 k-points) on 16 vCPUs (AMD EPYC), summing to 1.8 min.", "BoltzTraP2, band interpolation and Boltzmann transport (8 atoms, 12 bands, 651 irreducible k-points): 17 s on 4 vCPUs (AMD EPYC).", "BoltzTraP2, band interpolation and search for valleys (8 atoms, 12 bands, 651 irreducible k-points): 9 s on 4 vCPUs (AMD EPYC).", "Together these used 31 vCPU-minutes."]}}